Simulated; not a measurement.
{"material": "amorphous Al₀.₉Mg₀.₁O₁.₄₅ on monolayer MoSe₂", "family": "amorphous insulators on monolayer channels", "design": {"channel": "MoSe2", "host": "Al", "guest": "Mg", "share": 0.1, "nitrogen": 0}, "what": "one periodic stack of amorphous Al₀.₉Mg₀.₁O₁.₄₅ and monolayer MoSe₂, with two interfaces", "formula": "Al54Mg6Mo12H8O91Se24", "method": "A stack is periodic, with one perfect trigonal prismatic sheet of 12 formula units between the two faces of a film of the insulator. The film was melted and quenched alone by the learned potential PET-MAD, with every mass set to 25 u, and four hydrogens on each face, which extra anions balance (two H₂O in an oxide). Restraints kept it within 21 Å, the anions apart, and each hydrogen on an anion near its face. That potential, with D3's dispersion, laid the sheet on the film and set the stack's height. Then r²SCAN+rVV10 relaxed its atoms for up to about eight steps at Γ, and r²SCAN at one other k-point lined up the sheet and the film's middle by the potentials at their atoms. The insulator's edges are medians over 6 cells of the glass alone, which PET-MAD quenched and r²SCAN relaxed. They are from PBE0 with 1/ε∞ of exact exchange, in one snapshot of PET-MAD's zero-point and 300 K vibrations. The sheet is cut from the 2H crystal, as r²SCAN+rVV10 relaxes that. Its edges are the free sheet's in HSE06, each moved as spin–orbit coupling moves r²SCAN's. The code is our DFT code, but for the crystal, the spin–orbit shifts and the glass's ε∞, which are VASP's.", "check_against_measurements": {"summary": "This method failed its check, against 20 barriers for holes by photoemission on MoS₂ and WS₂ of one or more layers. A change of insulator was 1.31 eV off (root mean square), where 0.5 was allowed and predicting no change gives 1.28. The values were 1.0 eV off, and the worst, one each of TiO₂ and ZnO, 2.5 eV. Three changes of channel on silica were 0.95 eV off, against 0.57. Six conduction edges by internal photoemission were from 0.4 eV too low to 1.4 eV too high. These figures are from before hydrogen was tethered to the anions in the melt. The channel's gap, which the barrier for electrons subtracts, is unchecked, as are the density, the permittivity and the bonds.", "properties": {}}, "caveats": ["The barriers rest on the dipoles of the film's faces, which the potential and the assumed amount of hydrogen set, and the standard errors leave that out. The potential feels no long-range field, and nothing keeps a film unpolarised. So a stack's barriers are for the film's middle, between faces whose own can differ by 2 eV. An insulator that is grown on a sheet may meet it quite differently, and its screening of the sheet's gap isn't included.", "A stack has a gap if r²SCAN gives it over 0.3 eV at its one k-point. The others are averaged in, and the mean is unsound if they are the majority.", "By our own rule, a cell is partly crystallised if its cations' strongest Bragg peak is over half a perfect crystal's. Glassy ones have 0.15 to 0.4 of it, and some lie between.", "The hybrid's gaps of these glasses can miss those of real films by about 2 eV either way. Silica's is 9.9 eV against a measured 8.9 (Afanas'ev and Stesmans, 2000).", "The quick quench leaves defects in some films, such as molecules of water, or silicon with under four anions."], "this_stack": {"electron_barrier_ev": 1.723, "hole_barrier_ev": 3.561, "r2scan_gap_at_one_k_point_ev": 1.982}, "mean_of_all_stacks": {"electron_barrier_ev": 1.892, "hole_barrier_ev": 3.392, "percent_with_a_gap": 100.0}, "partly_crystallised": false, "strongest_bragg_peak_of_the_cations": 0.151, "closest_pair_across_without_hydrogen": {"atoms": "Se–O", "angstrom": 2.93}, "hydrogens_on_no_anion": 0, "oxygens_with_two_or_more_hydrogens": 0, "quench_ps": 13.8, "structure_from_learned_potential": {"lattice_angstrom": [[11.46, 0.0, 0.0], [-5.73, 9.924, 0.0], [0.0, 0.0, 25.941]], "sites_fractional": [["Mo", 0.1898, 0.6694, 0.0703], ["Se", 0.8547, 0.3361, 0.0055], ["Se", 0.8545, 0.336, 0.1336], ["Mo", 0.3546, 0.0023, 0.069], ["Se", 0.0234, 0.6697, 0.0078], ["Se", 0.0216, 0.6698, 0.1335], ["Mo", 0.1866, 0.1687, 0.0682], ["Se", 0.855, 0.836, 0.0052], ["Se", 0.8536, 0.8357, 0.1332], ["Mo", 0.3542, 0.5027, 0.0691], ["Se", 0.0195, 0.1692, 0.0049], ["Se", 0.021, 0.1691, 0.1324], ["Mo", 0.5209, 0.8372, 0.0692], ["Se", 0.1879, 0.503, 0.0057], ["Se", 0.1881, 0.5015, 0.1336], ["Mo", 0.5198, 0.3346, 0.0687], ["Se", 0.1871, 0.0011, 0.0049], ["Se", 0.1887, 0.0046, 0.1324], ["Mo", 0.6876, 0.6705, 0.0689], ["Se", 0.3544, 0.3362, 0.0046], ["Se", 0.3527, 0.3344, 0.1319], ["Mo", 0.8537, 0.0029, 0.0691], ["Se", 0.521, 0.67, 0.0052], ["Se", 0.5206, 0.6702, 0.1323], ["Mo", 0.6883, 0.1695, 0.0694], ["Se", 0.3536, 0.8349, 0.0055], ["Se", 0.355, 0.8372, 0.1336], ["Mo", 0.8555, 0.5016, 0.0697], ["Se", 0.5211, 0.1683, 0.0052], ["Se", 0.5204, 0.1698, 0.1328], ["Mo", 0.0213, 0.8368, 0.0698], ["Se", 0.6891, 0.5027, 0.0059], ["Se", 0.6872, 0.5021, 0.1314], ["Mo", 0.0204, 0.3357, 0.0694], ["Se", 0.6878, 0.003, 0.0053], ["Se", 0.6877, 0.0031, 0.1331], ["O", 0.3799, 0.4481, 0.7392], ["Al", 0.7013, 0.3905, 0.4647], ["Al", 0.5461, 0.3905, 0.3619], ["Al", 0.4962, 0.6307, 0.7583], ["Al", 0.019, 0.0341, 0.3657], ["Al", 0.3439, 0.483, 0.6134], ["O", 0.6957, 0.5735, 0.8835], ["Al", 0.8836, 0.3907, 0.3955], ["O", 0.7134, 0.0969, 0.3572], ["O", 0.5001, 0.8274, 0.5202], ["Al", 0.6655, 0.5345, 0.253], ["Al", 0.9163, 0.0245, 0.4794], ["O", 0.4762, 0.6022, 0.4297], ["Al", 0.7407, 0.2785, 0.8205], ["O", 0.3665, 0.5971, 0.5655], ["Mg", 0.1414, 0.97, 0.4898], ["Al", 0.7602, 0.1691, 0.6607], ["O", 0.9259, 0.6932, 0.3239], ["O", 0.8939, 0.2947, 0.8072], ["O", 0.9242, 0.2103, 0.6265], ["O", 0.7067, 0.2725, 0.4193], ["O", 0.2154, 0.431, 0.41], ["O", 0.1678, 0.4142, 0.2903], ["Mg", 0.5272, 0.9021, 0.6938], ["Al", 0.6089, 0.4024, 0.8584], ["Al", 0.5639, 0.0058, 0.5233], ["Al", 0.5742, 0.1147, 0.3961], ["O", 0.0206, 0.1862, 0.3469], ["O", 0.9534, 0.3042, 0.4328], ["O", 0.1939, 0.7319, 0.5939], ["O", 0.2397, 0.9826, 0.4273], ["Al", 0.5022, 0.2104, 0.2881], ["O", 0.7026, 0.8341, 0.8609], ["O", 0.8415, 0.3766, 0.3264], ["O", 0.2104, 0.042, 0.5599], ["O", 0.5522, 0.0897, 0.6846], ["O", 0.7135, 0.0623, 0.5541], ["O", 0.1351, 0.5404, 0.4881], ["O", 0.5897, 0.7931, 0.7337], ["O", 0.6149, 0.1502, 0.269], ["O", 0.1282, 0.0075, 0.3312], ["Al", 0.7359, 0.9609, 0.3818], ["Al", 0.9211, 0.7414, 0.2552], ["Al", 0.7307, 0.7116, 0.8395], ["O", 0.1004, 0.5064, 0.7419], ["O", 0.7235, 0.0077, 0.6777], ["O", 0.3381, 0.6237, 0.769], ["Al", 0.0782, 0.2358, 0.6496], ["Mg", 0.5233, 0.7866, 0.4473], ["Mg", 0.2785, 0.6972, 0.5221], ["Al", 0.9659, 0.3413, 0.7479], ["O", 0.8769, 0.7284, 0.8061], ["O", 0.9484, 0.6652, 0.891], ["O", 0.0637, 0.5294, 0.3756], ["Al", 0.0748, 0.2676, 0.4088], ["Mg", 0.9369, 0.7816, 0.7134], ["O", 0.4323, 0.2443, 0.6248], ["O", 0.1066, 0.9323, 0.7382], ["O", 0.3031, 0.0004, 0.6412], ["O", 0.254, 0.8627, 0.5092], ["Al", 0.3855, 0.3157, 0.7735], ["Al", 0.7866, 0.3807, 0.5749], ["O", 0.882, 0.4839, 0.4528], ["O", 0.6914, 0.2485, 0.619], ["O", 0.6017, 0.3894, 0.2941], ["O", 0.4656, 0.7996, 0.6294], ["O", 0.6906, 0.4779, 0.6515], ["Al", 0.282, 0.9346, 0.5721], ["O", 0.0833, 0.6045, 0.2743], ["Al", 0.0705, 0.2471, 0.282], ["O", 0.0481, 0.1023, 0.43], ["O", 0.8958, 0.3384, 0.5423], ["Al", 0.7945, 0.7299, 0.3384], ["O", 0.6809, 0.3835, 0.5302], ["O", 0.0639, 0.7825, 0.6637], ["O", 0.4974, 0.2022, 0.3584], ["O", 0.9063, 0.9807, 0.7407], ["Al", 0.2184, 0.0122, 0.7921], ["O", 0.5164, 0.0269, 0.4592], ["O", 0.7517, 0.7135, 0.2712], ["O", 0.3258, 0.6411, 0.3444], ["O", 0.4783, 0.8881, 0.2772], ["Al", 0.2343, 0.4701, 0.726], ["O", 0.2229, 0.1689, 0.7724], ["O", 0.6703, 0.5911, 0.3696], ["O", 0.6062, 0.149, 0.7912], ["O", 0.6287, 0.6059, 0.7858], ["O", 0.9431, 0.8963, 0.5043], ["Al", 0.7684, 0.5697, 0.7747], ["Al", 0.826, 0.4578, 0.6772], ["O", 0.8359, 0.3167, 0.7033], ["Al", 0.2197, 0.8995, 0.6967], ["O", 0.7252, 0.425, 0.8079], ["O", 0.2629, 0.5354, 0.6609], ["Al", 0.7695, 0.2073, 0.3038], ["Al", 0.705, 0.6421, 0.627], ["O", 0.0861, 0.2912, 0.7163], ["Al", 0.4398, 0.823, 0.3405], ["O", 0.4029, 0.3998, 0.3497], ["Al", 0.9717, 0.4149, 0.4857], ["Al", 0.2915, 0.6998, 0.6421], ["O", 0.4633, 0.0332, 0.5687], ["O", 0.495, 0.296, 0.727], ["O", 0.1143, 0.1033, 0.6629], ["Al", 0.8103, 0.7496, 0.5316], ["O", 0.5237, 0.5011, 0.2185], ["O", 0.4159, 0.9493, 0.3716], ["Al", 0.1629, 0.0377, 0.2634], ["O", 0.9857, 0.1569, 0.5221], ["Al", 0.5078, 0.1433, 0.7417], ["O", 0.2309, 0.3073, 0.6121], ["O", 0.6705, 0.296, 0.8853], ["Al", 0.3342, 0.9067, 0.4444], ["O", 0.1394, 0.943, 0.8483], ["O", 0.9189, 0.5045, 0.6187], ["Al", 0.2492, 0.1424, 0.6156], ["Al", 0.5176, 0.3835, 0.6654], ["O", 0.7253, 0.6483, 0.4814], ["O", 0.7591, 0.9634, 0.4482], ["O", 0.1187, 0.1558, 0.246], ["O", 0.8686, 0.6902, 0.5842], ["Al", 0.7563, 0.8901, 0.7071], ["Al", 0.9233, 0.5449, 0.2965], ["O", 0.7741, 0.7588, 0.6781], ["Al", 0.3701, 0.516, 0.3759], ["O", 0.8334, 0.5589, 0.2406], ["Al", 0.5251, 0.7499, 0.5744], ["Al", 0.0389, 0.7713, 0.8389], ["Mg", 0.2996, 0.037, 0.3568], ["Al", 0.6109, 0.574, 0.4347], ["O", 0.3232, 0.7424, 0.4387], ["Al", 0.0772, 0.0739, 0.7301], ["O", 0.4506, 0.3387, 0.8346], ["Al", 0.1924, 0.5763, 0.4236], ["O", 0.5742, 0.4043, 0.4316], ["O", 0.1367, 0.7328, 0.7996], ["O", 0.5039, 0.5204, 0.6391], ["O", 0.6726, 0.7344, 0.5758], ["O", 0.8907, 0.1991, 0.2627], ["Al", 0.0121, 0.6826, 0.6101], ["Al", 0.2138, 0.674, 0.7615], ["Al", 0.503, 0.1331, 0.6247], ["O", 0.2834, 0.7778, 0.7027], ["O", 0.8664, 0.5811, 0.7237], ["O", 0.8482, 0.9014, 0.3582], ["O", 0.056, 0.8826, 0.2339], ["Al", 0.8792, 0.1806, 0.5595], ["O", 0.3392, 0.0985, 0.2721], ["O", 0.3432, 0.0117, 0.7518], ["O", 0.5747, 0.8299, 0.3734], ["Al", 0.1595, 0.5464, 0.3149], ["H", 0.4402, 0.4552, 0.2373], ["H", 0.5598, 0.0462, 0.2679], ["H", 0.4399, 0.8356, 0.2465], ["H", 0.8675, 0.1705, 0.2274], ["H", 0.7936, 0.6, 0.8939], ["H", 0.7442, 0.92, 0.8439], ["H", 0.6273, 0.2272, 0.9113], ["H", 0.9927, 0.6617, 0.922]]}, "structure_after_r2scan": {"lattice_angstrom": [[11.46, 0.0, 0.0], [-5.73, 9.924, 0.0], [0.0, 0.0, 25.941]], "sites_fractional": [["Mo", 0.1992, 0.6715, 0.0701], ["Se", 0.8646, 0.3389, 0.0049], ["Se", 0.8644, 0.3382, 0.1338], ["Mo", 0.3632, 0.0042, 0.0688], ["Se", 0.0331, 0.6716, 0.0073], ["Se", 0.0314, 0.6723, 0.1337], ["Mo", 0.1966, 0.1712, 0.0677], ["Se", 0.8648, 0.8384, 0.0044], ["Se", 0.8632, 0.8379, 0.1329], ["Mo", 0.3643, 0.5048, 0.0687], ["Se", 0.0296, 0.1719, 0.0042], ["Se", 0.0304, 0.1711, 0.1323], ["Mo", 0.5309, 0.8391, 0.0685], ["Se", 0.1975, 0.5054, 0.0052], ["Se", 0.1983, 0.5037, 0.1337], ["Mo", 0.5288, 0.3376, 0.0684], ["Se", 0.1967, 0.0037, 0.0042], ["Se", 0.1979, 0.0068, 0.1325], ["Mo", 0.697, 0.6724, 0.0683], ["Se", 0.3637, 0.3386, 0.0039], ["Se", 0.3613, 0.3359, 0.1322], ["Mo", 0.8638, 0.0047, 0.0684], ["Se", 0.5305, 0.6722, 0.0042], ["Se", 0.5307, 0.6729, 0.1324], ["Mo", 0.6982, 0.1724, 0.0691], ["Se", 0.3631, 0.8373, 0.0049], ["Se", 0.3654, 0.8393, 0.1336], ["Mo", 0.8645, 0.5042, 0.0696], ["Se", 0.5302, 0.1705, 0.005], ["Se", 0.5299, 0.172, 0.1328], ["Mo", 0.031, 0.8392, 0.0693], ["Se", 0.6982, 0.5044, 0.0053], ["Se", 0.6959, 0.5043, 0.1315], ["Mo", 0.0306, 0.3384, 0.0689], ["Se", 0.6975, 0.0058, 0.0045], ["Se", 0.6981, 0.0055, 0.1329], ["O", 0.3757, 0.4482, 0.7394], ["Al", 0.6995, 0.3866, 0.4641], ["Al", 0.5455, 0.3894, 0.3615], ["Al", 0.4924, 0.6308, 0.7584], ["Al", 0.0184, 0.033, 0.3657], ["Al", 0.3403, 0.4831, 0.6131], ["O", 0.6897, 0.5717, 0.8838], ["Al", 0.8835, 0.3906, 0.3951], ["O", 0.7125, 0.0952, 0.3569], ["O", 0.4989, 0.8281, 0.5202], ["Al", 0.6645, 0.534, 0.2526], ["Al", 0.9166, 0.0255, 0.4798], ["O", 0.4739, 0.5991, 0.4298], ["Al", 0.7374, 0.2788, 0.8209], ["O", 0.3639, 0.5981, 0.5654], ["Mg", 0.1411, 0.9716, 0.4892], ["Al", 0.7579, 0.1694, 0.6606], ["O", 0.9235, 0.6904, 0.3235], ["O", 0.8915, 0.2965, 0.8075], ["O", 0.9216, 0.2095, 0.6266], ["O", 0.7063, 0.2713, 0.4184], ["O", 0.2146, 0.4297, 0.4102], ["O", 0.1666, 0.4132, 0.2911], ["Mg", 0.524, 0.9029, 0.6941], ["Al", 0.6046, 0.4007, 0.8588], ["Al", 0.5625, 0.0064, 0.5232], ["Al", 0.5738, 0.1132, 0.3956], ["O", 0.0201, 0.185, 0.347], ["O", 0.9527, 0.3037, 0.4328], ["O", 0.1894, 0.731, 0.5944], ["O", 0.2398, 0.983, 0.4269], ["Al", 0.502, 0.2094, 0.2877], ["O", 0.6952, 0.8304, 0.8626], ["O", 0.8417, 0.3755, 0.3259], ["O", 0.2087, 0.0423, 0.5596], ["O", 0.5481, 0.0897, 0.6846], ["O", 0.7122, 0.0633, 0.5541], ["O", 0.1336, 0.54, 0.4878], ["O", 0.5854, 0.7927, 0.7335], ["O", 0.6148, 0.1491, 0.2688], ["O", 0.1264, 0.0051, 0.3312], ["Al", 0.7357, 0.9603, 0.3821], ["Al", 0.9199, 0.741, 0.2547], ["Al", 0.726, 0.711, 0.8403], ["O", 0.097, 0.5068, 0.742], ["O", 0.7203, 0.0083, 0.6782], ["O", 0.3349, 0.6244, 0.7694], ["Al", 0.076, 0.2359, 0.6497], ["Mg", 0.5221, 0.7837, 0.4478], ["Mg", 0.2764, 0.6969, 0.5219], ["Al", 0.9626, 0.342, 0.748], ["O", 0.8723, 0.7275, 0.8069], ["O", 0.9429, 0.6632, 0.8916], ["O", 0.0634, 0.5286, 0.3757], ["Al", 0.0738, 0.2668, 0.4088], ["Mg", 0.9322, 0.7837, 0.714], ["O", 0.4298, 0.2442, 0.6245], ["O", 0.1044, 0.9319, 0.7385], ["O", 0.3003, 0.9994, 0.641], ["O", 0.253, 0.8624, 0.5092], ["Al", 0.3812, 0.3151, 0.7734], ["Al", 0.784, 0.3799, 0.575], ["O", 0.8803, 0.4826, 0.4526], ["O", 0.6885, 0.2477, 0.6189], ["O", 0.6012, 0.3885, 0.2937], ["O", 0.4615, 0.8006, 0.6295], ["O", 0.6869, 0.4775, 0.6517], ["Al", 0.2797, 0.935, 0.5719], ["O", 0.0833, 0.6048, 0.2744], ["Al", 0.0703, 0.2464, 0.282], ["O", 0.0485, 0.1019, 0.4302], ["O", 0.8951, 0.3394, 0.5428], ["Al", 0.7934, 0.729, 0.338], ["O", 0.6789, 0.3809, 0.5295], ["O", 0.0588, 0.7826, 0.664], ["O", 0.4975, 0.2012, 0.358], ["O", 0.9036, 0.9762, 0.7394], ["Al", 0.2155, 0.0113, 0.7926], ["O", 0.5154, 0.0272, 0.4591], ["O", 0.751, 0.7134, 0.2708], ["O", 0.3258, 0.6401, 0.3448], ["O", 0.4819, 0.8872, 0.2776], ["Al", 0.2307, 0.4709, 0.7261], ["O", 0.2187, 0.168, 0.7725], ["O", 0.6686, 0.5909, 0.3693], ["O", 0.6039, 0.1501, 0.7907], ["O", 0.6247, 0.6066, 0.786], ["O", 0.9423, 0.8974, 0.505], ["Al", 0.7646, 0.5698, 0.775], ["Al", 0.8222, 0.4583, 0.6777], ["O", 0.833, 0.3173, 0.7032], ["Al", 0.2156, 0.8992, 0.6965], ["O", 0.7203, 0.4245, 0.8079], ["O", 0.2604, 0.5366, 0.6609], ["Al", 0.7693, 0.2056, 0.3033], ["Al", 0.7007, 0.6408, 0.6267], ["O", 0.0826, 0.2915, 0.7164], ["Al", 0.4407, 0.822, 0.3407], ["O", 0.4021, 0.3981, 0.3497], ["Al", 0.9703, 0.4142, 0.4858], ["Al", 0.2877, 0.7004, 0.6424], ["O", 0.4611, 0.0328, 0.5686], ["O", 0.4901, 0.295, 0.7266], ["O", 0.1134, 0.104, 0.6631], ["Al", 0.8076, 0.7515, 0.5321], ["O", 0.5225, 0.5024, 0.2187], ["O", 0.416, 0.9482, 0.3715], ["Al", 0.1627, 0.0368, 0.2633], ["O", 0.9851, 0.158, 0.5223], ["Al", 0.5042, 0.1433, 0.7417], ["O", 0.228, 0.3077, 0.612], ["O", 0.6667, 0.2949, 0.8852], ["Al", 0.3336, 0.9067, 0.4442], ["O", 0.1351, 0.9415, 0.8485], ["O", 0.9151, 0.5045, 0.6192], ["Al", 0.2471, 0.1426, 0.6153], ["Al", 0.514, 0.3834, 0.665], ["O", 0.7218, 0.6522, 0.4817], ["O", 0.7604, 0.9654, 0.4484], ["O", 0.1197, 0.1557, 0.2463], ["O", 0.8644, 0.6895, 0.5842], ["Al", 0.7516, 0.8887, 0.7068], ["Al", 0.9222, 0.5436, 0.2953], ["O", 0.7679, 0.7562, 0.6781], ["Al", 0.3688, 0.514, 0.3757], ["O", 0.8329, 0.5591, 0.2399], ["Al", 0.5219, 0.7508, 0.5749], ["Al", 0.0342, 0.7698, 0.8398], ["Mg", 0.2989, 0.0355, 0.356], ["Al", 0.6101, 0.5733, 0.4345], ["O", 0.3222, 0.7421, 0.4388], ["Al", 0.0747, 0.0729, 0.7301], ["O", 0.4469, 0.3358, 0.8342], ["Al", 0.1923, 0.5756, 0.4235], ["O", 0.5745, 0.4039, 0.4312], ["O", 0.1325, 0.7312, 0.8007], ["O", 0.4999, 0.52, 0.6389], ["O", 0.6696, 0.7358, 0.5762], ["O", 0.8911, 0.1976, 0.2629], ["Al", 0.0079, 0.6826, 0.6104], ["Al", 0.2102, 0.6741, 0.7622], ["Al", 0.5, 0.1325, 0.6245], ["O", 0.2781, 0.777, 0.7029], ["O", 0.8631, 0.5818, 0.7241], ["O", 0.8474, 0.9003, 0.3582], ["O", 0.0554, 0.8821, 0.234], ["Al", 0.8779, 0.1811, 0.5595], ["O", 0.3385, 0.0968, 0.2726], ["O", 0.3403, 0.0111, 0.7522], ["O", 0.5747, 0.8291, 0.3743], ["Al", 0.1593, 0.5465, 0.3149], ["H", 0.4373, 0.4525, 0.2363], ["H", 0.5606, 0.0452, 0.2675], ["H", 0.4513, 0.8335, 0.2468], ["H", 0.8656, 0.1622, 0.2284], ["H", 0.7862, 0.5977, 0.8951], ["H", 0.7309, 0.9184, 0.848], ["H", 0.6274, 0.2296, 0.9126], ["H", 0.9868, 0.66, 0.9228]]}, "definitions": "The barrier for holes is the channel's valence edge less the insulator's, and that for electrons is the insulator's conduction edge less the channel's. By our own rule, the glass's valence edge passes over one filled level for every 20 anions, which in oxides usually puts it 0.2 to 0.7 eV under the highest, and with nitrogen can put it further. Its conduction edge passes over up to as many empty levels that are spread over fewer than ten atoms.", "run_times": ["r²SCAN and HSE06 on the channel in our DFT code, 2 runs (3 to 12 atoms): 10 to 58 s each on 16 vCPUs (AMD EPYC).", "melt, quench and vibrations of the glass with PET-MAD, 6 runs (125 atoms): 3,907 to 4,171 s each on 4 vCPUs (AMD EPYC).", "r²SCAN relaxation of the glass in our DFT code, 6 runs (125 atoms): 93 to 195 s each on 16 vCPUs (AMD EPYC).", "levels of the glass in our DFT code, once with HSE06 and twice with dielectric-dependent PBE0, 6 runs (125 atoms): 194 to 330 s each on 16 vCPUs (AMD EPYC).", "melt and quench of the film with PET-MAD, 16 runs (159 atoms): 2,422 to 4,992 s each on 4 vCPUs (AMD EPYC).", "relaxation of the sheet on the film with PET-MAD and D3, 16 runs (195 atoms): 284 to 959 s each on 4 vCPUs (AMD EPYC, Intel Xeon).", "r²SCAN+rVV10 relaxation of the stack in our DFT code, 16 runs (195 atoms): 62 to 202 s each on 16 vCPUs (AMD EPYC, Intel Xeon)."]}